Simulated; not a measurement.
{"formula": "Mg2GeSe4", "space_group": "Pnma", "property": "an insulator's optical gap, which is its quasiparticle gap less the exciton's binding", "method": {"name": "G₀W₀ with the Wannier–Mott model, starting from the crystal as relaxed in r²SCAN", "program": "dft", "as_run": ["Optical gap by G₀W₀, with the Wannier–Mott model in place of the Bethe–Salpeter equation, in the DFT code, from r²SCAN's states on its structure from r²SCAN. Spin–orbit coupling, phonons and the ions' screening are left out."], "by_quantity": ["optical gap: G₀W₀ and the Wannier–Mott model, for the lowest exciton, which may be dark or indirect; estimated for the indirect exciton, with the direct one at 3.04 eV, and with the binding by the Wannier–Mott model"], "in_general": "The lowest singlet exciton's binding energy is taken off G₀W₀'s gap from r²SCAN, which copper can make 1 eV too low. Spin–orbit coupling, phonons and the ions' screening are left out. The result missed 45 measured optical gaps above 3 eV by 0.4 eV on average, against HSE06's 0.8. It was 0.3 eV too high in d⁰ and f⁰ oxides under 5 eV, probably partly because our basis is incomplete, and averaged 0.3 too low above 5 eV. The DFT code calculates the quasiparticle levels and solves the equation. Our own scripts extrapolate both in k-points and basis, subtract the binding from the gap, and use the Wannier–Mott formula for an exciton that is too wide.", "caveats": ["No parameter was fitted to measurement, but r²SCAN is G₀W₀'s usual start here because it came nearest to measured gaps in tests, which may have included this crystal."]}, "notes": ["Optical gap by G₀W₀, with the Wannier–Mott model in place of the Bethe–Salpeter equation, in the DFT code, from r²SCAN's states on its structure from r²SCAN. Spin–orbit coupling, phonons and the ions' screening are left out."], "caution": "Some of these results are doubtful; see the notes after them.", "structure": {"cell": {"a": 13.503, "b": 7.856, "c": 6.341}, "sites": [["Mg", "4a", 0, 0, 0], ["Mg", "4c", 0.2312, 0.25, 0.4968], ["Ge", "4c", 0.4116, 0.25, 0.9108], ["Se", "4c", 0.0709, 0.25, 0.748], ["Se", "4c", 0.4073, 0.25, 0.2787], ["Se", "8d", 0.168, 0.5157, 0.2458]], "relaxed_in": "r²SCAN", "starting_structure": "a calculated one from the Materials Project"}, "values": {"optical_gap_by_G₀W₀_and_the_Wannier–Mott_model_in_eV": "2.9 (estimated for the indirect exciton, with the direct one at 3.04 eV, and with the binding by the Wannier–Mott model)", "energy_of_the_lowest_direct_exciton_by_G₀W₀_and_the_Wannier–Mott_model_in_eV": 3.04, "excess_of_the_least_direct_gap_over_the_band_gap_by_G₀W₀_before_the_exciton_in_eV": 0.14, "binding_energy_of_the_exciton_that_the_optical_gap_counts_in_eV": "0.13 (by the Wannier–Mott model)", "band_gap_by_G₀W₀_before_the_exciton_in_eV": 3.03, "is_found_to_have_a_dark_or_weak_lowest_exciton_with_no_bright_line_within_0.4_eV_(counted_as_no_if_its_brightness_isn't_calculated)": false}, "notes_on_the_results": {"notes": ["Band gap by G₀W₀: 3.03 eV, indirect, from Γ to a point near k = (0, 0, 0.33). The least direct gap is 3.17 eV, at a point near k = (0, 0, 0.3). Here k is in the reciprocal axes of the conventional cell.", "The exciton is too wide for the equation's k-meshes, so its binding there isn't settled. The Wannier–Mott model stands in, with r²SCAN's masses and an electronic permittivity of 5.99 by perturbation theory. It gives a binding energy of 0.13 eV. The exciton's brightness isn't calculated.", "Optical gap: 2.90 eV, with a numerical error of about 0.09 eV. That is an estimate of the indirect exciton's energy. Only the direct exciton is calculated, which lies at 3.04 eV, and the indirect one is taken to be bound as strongly. Light makes an indirect exciton only with a phonon, so absorption begins weakly."], "on_the_method": {"caveats": ["The exciton is too wide for the equation's k-meshes, so its binding there isn't settled. The Wannier–Mott model stands in, with r²SCAN's masses and an electronic permittivity of 5.99 by perturbation theory. It gives a binding energy of 0.13 eV.", "Optical gap: 2.90 eV, with a numerical error of about 0.09 eV. That is an estimate of the indirect exciton's energy."], "uncertainty_of_the_calculation": {"optical gap": "0.09 eV"}}}, "run_times": {"this_calculation": ["G₀W₀@r²SCAN quasiparticle energies with their ground state, 4 runs (28 atoms): from 29 s (4 k-points, 1,723 bands, 100 eV screening cutoff) to 96 s (2 k-points, 3,433 bands, 165 eV screening cutoff) on 16 vCPUs (AMD EPYC), summing to 4.6 min.", "G₀W₀@r²SCAN quasiparticle energies with their ground state (28 atoms, 2 k-points, 1,723 bands, 100 eV screening cutoff): 48 s on 4 vCPUs (AMD EPYC).", "G₀W₀@r²SCAN quasiparticle energies with their ground state (28 atoms, 2 k-points, 6,599 bands, 260 eV screening cutoff): 6.9 min on 60 vCPUs (AMD EPYC).", "r²SCAN single point with band energies (28 atoms, 18 k-points, bands at 2 k-points): 15 s on 4 vCPUs (AMD EPYC).", "r²SCAN single point with band energies, 3 runs (28 atoms, 72 k-points): from 16 s (bands at 1 k-point) to 57 s (bands at 9 k-points) on 16 vCPUs (AMD EPYC), summing to 98 s.", "r²SCAN DFPT permittivity and Born charges with their ground state (28 atoms, 36 k-points, 256-point k-mesh for the field's response in a reduced basis): 13 min on 16 vCPUs (AMD EPYC).", "BSE@r²SCAN singlet and triplet excitons with their ground state and RPA screening, 4 runs (28 atoms, 20 valence and 4 conduction bands, 540 empty bands in the screening, 50 eV screening cutoff): from 1.9 min (8 k-points) to 14 min (40 k-points) on 16 vCPUs (AMD EPYC), summing to 24 min.", "Together these used 18 vCPU-hours."]}}